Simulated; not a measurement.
{"step": "MoBr2* → MoBr* + Br*", "face": "hexagonal MoSi₂(10-11)", "about": "Part of a network of reactions for the thermal atomic layer deposition of MoSi2 on itself. The slab was cut from the crystal at rev-vdW-DF2's lattice (a = 4.612, c = 6.600 Å), and is 6.8 Å thick, with its lowest 45% of atoms held and Si outermost. In rev-vdW-DF2 it had the lowest surface energy, by only 0.7%, of 24 endings of 6 low-index faces that aren't polar, each in its smallest cell, at chemical potentials midway between those of the film's equilibria with its two neighbouring solids. In rev-vdW-DF2's tests of this slab with Cl, CO and an adatom, a finer k-mesh than the energies' moved an energy of adsorption by up to 0.02 eV (1.5%), a wider cell (where the site was the same) by 0.02 eV (1.3%), and more held layers by 0.03 eV (2.0%), where the percentages are of those energies' mean size. The solid MoSi2 of a cycle's reactions is the usual form, against which this one's static energy is +0.028 eV an atom in rev-vdW-DF2. The film is taken to be this form of the crystal, though it may grow in another, or be amorphous.", "method": "Plane-wave PAW DFT in our DFT code. rev-vdW-DF2 made the structures and vibrations, from starts that learned potentials proposed, and r²SCAN+rVV10, optB88-vdW and RPBE are single points on those structures. optB88-vdW is close kin to rev-vdW-DF2, so their agreement shows little, and RPBE has no dispersion, so it binds large fragments too weakly. A star marks what is adsorbed. Each fragment is alone in its cell on a clean face, where a film that grows is crowded and rough. Energies are electronic, with no zero-point energy unless they say so. The slab is Mo18Si42, with its lowest 27 atoms held, in a cell of 1.07 nm² by 22.5 Å, with a dipole correction. Its k-mesh is 2×2 shifted for structures and 3×3 for energies, which are extrapolated from a Gaussian smearing of 0.2 eV. Each energy had a search for lower electronic states. rev-vdW-DF2's also tested for a magnet, and the other methods have spin only where it found one. Wavenumbers are with the slab held still, so by the reduced mass the stretch of a bond to one of its atoms is too low, by up to about half where that atom is much the lighter. Reactants and products are each at their lowest found, and apart, from runs that aren't among those timed here. Atoms count as bonded within 1.22 times the sum of their covalent radii plus 0.1 Å, and hollows of different stacking aren't told apart.", "search": "The learned potential PET-MAD began 18 scans and 40 guesses with the bonds half made, and refined the lowest, which it also tried at 24 other places. Another learned potential climbed from 32 copies of the lowest tops. DFT tried 3 of the lowest paths, and a lower one may exist. Moves between sites and conformers are taken to be faster than the step. One calculator jumped between all these structures, which is the likely cause of any warning on its trajectory's energy.", "known_errors": ["Against 15 barriers of small molecules on Ru, Rh, Ir and NiAl, derived from measurements (three are those of functionals that match molecular beams, one of them RPBE), the mean absolute error was 0.41 eV (46% of the mean size) in rev-vdW-DF2, 0.50 (55%) in r²SCAN+rVV10, 0.35 (39%) in optB88-vdW and 0.16 (18%) in RPBE. On average rev-vdW-DF2 put the 7 from the gas 0.56 eV (77%) too low, the 5 splittings on the surface 0.29 eV (31%) too low and the 3 recombinations 0.28 eV (22%) too high. In rev-vdW-DF2, 29 differences between them of over 0.2 eV (0.87 on average) were 58% off, and 86% had the right sign. So rev-vdW-DF2 missed our pass mark (0.2 eV and 25%, with differences under 50% off and 85% right in sign). RPBE met it. Trends between faces are barely tested. No measured case had a halogen, a precursor or a large ligand, or was on Mo or a silicide.", "In all 26 whole reactions that were checked against tabulated enthalpies (of metal halides, carbonyls and RuO₄), all four methods put the way from the gaseous precursor to the film too far uphill, by a mean 1.6 to 1.9 eV a molecule (47% to 57% of the mean size). Their spread doesn't show this error, and how it's shared among the steps is unknown.", "A random 162 steps were searched again on PET-MAD alone, about three times as hard and from another seed. In rev-vdW-DF2 its top was over 0.1 eV lower (about 14% of a typical barrier) in 24, and that much higher in 11. Only 10 of the lower ones were converged saddles that lead to the products, and those were at most 0.5 eV lower.", "As a test of the program alone, VASP made r²SCAN+rVV10 single points on the same structures for 1099 steps of smaller fragments without spin. Its barriers differed from our DFT code's by a mean 0.004 eV (0.6% of their mean size), and by at most 0.03."], "outcome": "The top is a saddle that was converged on DFT's forces, with a negative curvature along its mode. DFT relaxations from its two sides gave the structures before and after it. Those could stop at 0.05 eV/Å, so either may be a shelf and no true minimum.", "top_above_the_reactants_eV": {"rev-vdW-DF2": 0.29, "r²SCAN+rVV10": 0.44, "optB88-vdW": 0.29, "RPBE": 0.32, "range": "0.15 eV, 45% of their mean size (0.15 eV without RPBE)"}, "reaction_energy_eV": {"rev-vdW-DF2": -0.34, "r²SCAN+rVV10": -0.37, "optB88-vdW": -0.36, "RPBE": -0.32, "range": "0.05 eV, 14% of their mean size (0.03 eV without RPBE)", "signs": "agree"}, "rates": {"about": "By transition-state theory, at kT/h over the highest in free energy of the top and the two sides, with no tunnelling, diffusion or count of equivalent paths. Where two fragments meet, a constant is per site, and is to be multiplied by both coverages. The adsorbate's atoms vibrate harmonically on a rigid slab, with imaginary modes and those under 50 cm⁻¹ raised to that, which understates the entropy of what is loosely bound.", "°C": [200, 300, 400], "forward": {"rev-vdW-DF2_zero_point_change_to_the_top_eV": -0.01, "rev-vdW-DF2_prefactor_over_the_top_at_300_°C_per_s": "3.3e+12", "log10_rate_constant_per_s": {"rev-vdW-DF2": [9.5, 10.0, 10.4], "r²SCAN+rVV10": [7.9, 8.7, 9.3], "optB88-vdW": [9.5, 10.0, 10.4], "RPBE": [9.2, 9.8, 10.2], "range": [1.6, 1.3, 1.1], "range_without_RPBE": [1.6, 1.3, 1.1]}}, "backward": {"rev-vdW-DF2_zero_point_change_to_the_top_eV": -0.01, "rev-vdW-DF2_prefactor_over_the_top_at_300_°C_per_s": "5.4e+12", "log10_rate_constant_per_s": {"rev-vdW-DF2": [6.1, 7.3, 8.1], "r²SCAN+rVV10": [4.2, 5.7, 6.8], "optB88-vdW": [5.9, 7.1, 8.0], "RPBE": [6.1, 7.3, 8.1], "range": [1.9, 1.6, 1.3], "range_without_RPBE": [1.9, 1.6, 1.3]}}}, "in_rev-vdW-DF2": {"apart": {"MoBr2*": "Mo to 2 Mo and 3 Si; Br to 1 Si", "MoBr*": "Mo to 2 Mo and 3 Si", "Br*": "Br to 1 Mo and 1 Si"}, "along_the_path": {"before": {"eV_against_the_top_on_the_structures_mesh": -0.21, "parting_Mo1–Br3_Å": 2.46, "bonded": "Mo to 1 Mo and 4 Si"}, "top": {"eV_against_the_top_on_the_structures_mesh": 0.0, "parting_Mo1–Br3_Å": 2.59, "bonded": "Mo to 1 Mo and 4 Si"}, "after": {"eV_against_the_top_on_the_structures_mesh": -0.53, "parting_Mo1–Br3_Å": 3.78, "bonded": "Mo to 1 Mo and 4 Si; Br to 1 Mo and 1 Si"}}, "at_the_top": {"bonds_to_the_slab_Å": {"Mo1–Si(s)": [2.48, 2.49, 2.54, 2.63], "Mo1–Mo(s)": [3.08]}, "own_bonds_Å": {"Mo1–Br2": 2.42, "Mo1–Br3": 2.59}, "bader_charge_e": -0.21, "bader_charges_e": {"Mo1": 0.65, "Br2": -0.43, "Br3": -0.43}, "work_function_eV": {"clean": 5.07, "with_it": 5.28}, "d_band_centre_of_the_bonded_atoms_when_clean_eV": -0.28, "largest_move_of_a_slab_atom_Å": 0.37, "wavenumbers_cm-1": "7i 38 51 65 95 136 176 203 287", "structure_Å": "Mo1 0.00 0.00 1.01; Br2 0.72 -0.86 3.16; Br3 -0.99 2.34 1.55; Mo(s) 0.21 1.23 -1.80; Si(s) 1.14 -1.11 -0.96; Si(s) -1.94 -0.06 -0.53; Si(s) 2.02 1.08 0.05; Si(s) -0.84 -2.29 0.04"}}, "notes_on_the_results": {"doubts": ["Br* moves an atom of the slab by 0.8 Å, so it doesn't simply lie on the face as that was cut."]}, "run_times": ["a search for a fragment's poses with the learned potential PET-MAD (63 atoms): 433 s on 16 vCPUs (Intel Xeon).", "a search for a step's saddles with the learned potential PET-MAD (63 atoms): 1,166 s on 16 vCPUs (Intel Xeon).", "rev-vdW-DF2 search for a saddle and its ends in our DFT code, with the learned potential PET-MAD choosing the steps, 2 runs (63 atoms): 345 to 645 s each on 16 vCPUs (Intel Xeon).", "rev-vdW-DF2 relaxation of a slab in our DFT code (60 atoms): 35 s on 16 vCPUs (Intel Xeon).", "rev-vdW-DF2 single point on a slab in our DFT code, with a search for lower electronic states, 3 runs (60 to 63 atoms): 17 to 278 s each on 16 vCPUs (AMD EPYC, Intel Xeon).", "r²SCAN+rVV10 single point on a slab in our DFT code, with a search for lower electronic states, 2 runs (60 to 63 atoms): 45 to 61 s each on 16 vCPUs (AMD EPYC).", "optB88-vdW single point on a slab in our DFT code, with a search for lower electronic states, 2 runs (60 to 63 atoms): 26 to 101 s each on 16 vCPUs (AMD EPYC, Intel Xeon).", "RPBE single point on a slab in our DFT code, with a search for lower electronic states, 2 runs (60 to 63 atoms): 18 to 34 s each on 16 vCPUs (AMD EPYC, Intel Xeon).", "searches for saddles and their ends with a learned potential, and not DFT (63 atoms): 25 s on one shared H100.", "rev-vdW-DF2 force constants of an adsorbate by finite differences in our DFT code (63 atoms): 122 s on 16 vCPUs (AMD EPYC)."]}